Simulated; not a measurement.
{"formula": "ScHfCr4", "space_group": "F222", "property": "magnetic ground state among collinear orders", "method": {"name": "r²SCAN", "program": "dft", "known_error": "On metals of V to Ni other than oxides and halides in our tests, it told rightly whether a magnet has a net moment or is an antiferromagnet in 82 of 96, made strong magnets' net moments 14% too large on average, and gave moments to 13 of 22 that have no magnetic order. Its competing phases and elements may have used any of our builds. Put on one zero, their energies agreed within 0.13 meV per atom in nine of ten, but about one magnetic run in fifty ended in another state."}, "notes": ["The moments are spins alone, and a site's is that within a sphere whose radius is about 0.4 of its atom's shortest bond.", "The values with spin–orbit coupling rest on a further run, with no atom moved and the spins started along c. All the others leave it out.", "r²SCAN puts the magnetic metals Cr, Fe and Co too low in energy beside many of their compounds, so one that has been made can seem unstable, most of all where that element is among its competing phases.", "Plain r²SCAN's moments in the antiferromagnetic metals that we tested were about right where the measured ones are large, but 1 to 2 μB too high where those are about 2 μB or less. Plain r²SCAN also gives moments, small or large, to many metals that have no magnetic order.", "r²SCAN's large moments on Cr made several metals' volumes over 5% too large in our tests."], "caution": "Some of these results are doubtful; see the notes after them.", "values": {"magnetic_order": "antiferromagnetic", "kind_of_order_is_decided_in_this_method": true, "net_moment_μB_per_formula_unit": 0.0, "site_moments_μB": {"Cr": [2.88, -2.88]}, "with_spin_orbit": {"sizes_of_spin_moments_μB": {"Cr": 2.88}}, "without_it_on_the_same_k_points": {"sizes_of_spin_moments_μB": {"Cr": 2.88}}, "list_of_orders": [{"order": "the ground state's order (spins opposed in 2/3 of the Cr–Cr pairs at 2.62 Å, 2/3 at 2.65 Å and 1/3 at 4.56 Å)", "energy_meV_per_magnetic_atom": -517}, {"order": "spins opposed in 2/3 of the Cr–Cr pairs at 2.62 Å, 2/3 at 2.65 Å and 2/3 at 4.56 Å", "energy_meV_per_magnetic_atom": -507}, {"order": "spins opposed in none of the Cr–Cr pairs at 2.62 Å, 2/3 at 2.65 Å and 2/3 at 4.56 Å", "energy_meV_per_magnetic_atom": -248}, {"order": "spins opposed in 2/3 of the Cr–Cr pairs at 2.62 Å, none at 2.65 Å and 2/3 at 4.56 Å", "energy_meV_per_magnetic_atom": -239}, {"order": "parallel spins on Cr with Hf opposed (2.2 μB on Cr)", "energy_meV_per_magnetic_atom": 0}]}, "structure": {"cell": {"a": 7.19, "b": 7.372, "c": 7.771}, "sites": [["Sc", "4a", 0, 0, 0], ["Hf", "4c", 0.25, 0.25, 0.25], ["Cr", "16k", 0.1106, 0.1361, 0.6259]], "relaxed_in": "r²SCAN", "starting_structure": "a calculated one from the Alexandria database"}, "ground_state": {"method": "r²SCAN", "program": "dft", "energy_above_hull_meV_per_atom": 157}, "notes_on_the_results": {"notes": ["By their coarse meshes of k-points, the list's energies can be several meV off.", "The crystal's relaxation began in space group F-43m with 6 atoms in the primitive cell, and didn't keep that symmetry.", "Spins are opposed in all of the Cr–Cr pairs at 2.52 Å and in all at 2.56 Å.", "This is the lowest state found from 20 collinear starts. The list's distances and energies, per Cr, are from rougher runs with fewer k-points, on one structure from earlier in the search, far from the final one. With the two compared states relaxed and with the full k-points, this state lies 129 meV per Cr below the state without moments. The list leaves out further states, from −216 up."]}}